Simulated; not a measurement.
{"formula": "Ag3AsS4", "space_group": "P-43n", "property": "effective masses", "method": {"name": "r²SCAN without spin–orbit coupling or phonons, as the bare bands' conductivity masses, averaged over each edge's carriers at 300 K", "program": "The DFT code and BoltzTraP2 26.3.1"}, "notes": ["The distance to the next band is the least at one k-point, among the states within 0.1 eV of the edge.", "The remaining notes are on the crystal's structure and ground state.", "r²SCAN puts Cu's and Ag's filled d levels too high, so such a compound's gap is typically 0.6 to 1.1 eV too narrow, and can close."], "caution": "Some of these results are doubtful; see the notes after them.", "structure": {"cell": {"a": 7.022}, "sites": [["Ag", "6c", 0.25, 0.5, 0], ["As", "2a", 0, 0, 0], ["S", "8e", 0.18, 0.18, 0.18]], "relaxed_in": "r²SCAN", "starting_structure": "a calculated one from the Open Quantum Materials Database"}, "values": {"electron_mass_mₑ": 0.24, "electron_density_of_states_mass_mₑ": 0.23, "effective_density_of_conduction_states_at_300_K_per_cm3": 2.8e+18, "conduction_bottom_at": "Γ", "distance_to_the_next_conduction_band_eV": 0.31, "hole_mass_mₑ": 1.0, "hole_density_of_states_mass_mₑ": 3.5, "effective_density_of_valence_states_at_300_K_per_cm3": 1.6e+20, "valence_top_at": "Γ", "distance_to_the_next_valence_band_eV": 0.0}, "ground_state": {"method": "r²SCAN", "program": "dft", "energy_above_hull_meV_per_atom": 34, "magnetic_order": "none"}, "notes_on_the_results": {"notes": ["Three bands meet at the valence top.", "The gap of these bands, 0.70 eV, is well under HSE06's with spin–orbit coupling, 1.38, so a light band's mass is probably too light.", "The remaining notes are on the crystal's structure and ground state.", "The crystal lies 34 meV per atom above another structure of this formula, a measured one (COD 1509825) in space group Pmn2_1."], "on_the_method": {"known_error": "These bands' gap is far from HSE06's, which our tests don't cover, and a light band's mass can then be off by a factor of two or more."}}, "run_times": {"this_property": ["r²SCAN single point with band energies (16 atoms, 108 k-points, bands at 19 k-points): 23 s on 4 vCPUs (AMD EPYC).", "r²SCAN single point with band energies, 5 runs (16 atoms, 108 k-points): from 13 s (bands at 38 k-points) to 52 s (bands at 320 k-points) on 16 vCPUs (AMD EPYC), summing to 3.1 min.", "BoltzTraP2, band interpolation and Boltzmann transport (16 atoms, 5 bands, 370 irreducible k-points): 11 s on 4 vCPUs (AMD EPYC).", "Together these used 52 vCPU-minutes."]}}